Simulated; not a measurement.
{"formula": "Ti4Nb2Sn3C3", "space_group": "C2/c", "property": "Mössbauer parameters", "of": {"nucleus": "119Sn"}, "method": {"name": "r²SCAN", "program": "dft", "known_error": "In our tests its isomer shifts missed 27 measured ones by 0.12 mm/s on average, and its splittings were typically a quarter off, and too large for tin(II)."}, "notes": ["The parameters are for atoms at rest. Velocities are for the γ ray of 23.87 keV. The splitting has the sign of eQVzz, for the excited level's tabulated quadrupole moment Q of −132 mb (Stone, IAEA, INDC(NDS)-0833, 2021). A site's number counts its element's sites in the structure's order.", "The isomer shift is against CaSnO₃ or SnO₂, from the density at the nucleus by a straight line that is fitted to the measured shifts of 27 sites. How well it ranks similar crystals hasn't been tested.", "Spin–orbit coupling is left out, which can move the gradients at and beside Sn. In our tests it moved some heavy elements' by next to nothing, and Bi's in Bi₂Se₃ by over half."], "values": {"sites": {"Sn1": {"isomer_shift_mm_per_s": 1.98, "quadrupole_splitting_mm_per_s": 2.31, "Vzz_1e21_V_per_m2": -27.9, "asymmetry": 0.06, "Vzz_axis": "at 38° to its shortest bond (to Ti)"}, "Sn2": {"isomer_shift_mm_per_s": 1.99, "quadrupole_splitting_mm_per_s": 2.32, "Vzz_1e21_V_per_m2": -28.0, "asymmetry": 0.05, "Vzz_axis": "at 38° to its shortest bond (to Ti)"}}, "mean_isomer_shift_mm_per_s": 1.99}, "structure": {"cell": {"a": 9.509, "b": 5.498, "c": 14.257, "beta": 102.76}, "sites": [["Ti", "8f", 0.1106, 0.0809, 0.0826], ["Ti", "8f", 0.2214, 0.0846, 0.4174], ["Nb", "8f", 0.057, 0.4154, 0.9167], ["Sn", "4e", 0, 0.9204, 0.25], ["Sn", "8f", 0.1686, 0.4143, 0.2497], ["C", "4c", 0.25, 0.25, 0], ["C", "8f", 0.0849, 0.2455, 0.5]], "relaxed_in": "r²SCAN", "starting_structure": "a calculated one from the Open Quantum Materials Database"}, "ground_state": {"method": "r²SCAN", "program": "dft", "energy_above_hull_meV_per_atom": 0, "magnetic_order": "none"}, "notes_on_the_results": {"notes": ["By Löwdin's projections, Sn1's valence shell holds 1.41 s and 2.88 p electrons, of which the p orbital along the axis of Vzz holds 1.22 electrons, and the two across it 0.83 each on average; Sn2's valence shell holds 1.42 s and 2.88 p electrons, of which the p orbital along the axis of Vzz holds 1.22 electrons, and the two across it 0.83 each on average. These counts move charge from anions to cations, so they compare only between sites with like neighbours, and to about 0.03 electron. In our tests such counts followed large changes of a gradient, but not always those of about 10%. In a few test crystals an s electron was worth about +3.6 mm/s of shift, and a p electron −0.4."]}, "run_times": {"this_property": ["r²SCAN single point with electric field gradients, 2 runs (24 atoms): 23 s (243 k-points) and 47 s (576 k-points) on 16 vCPUs (AMD EPYC).", "r²SCAN single point (24 atoms, 243 k-points): 32 s on 16 vCPUs (AMD EPYC).", "Together these used 27 vCPU-minutes."]}}